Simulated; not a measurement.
{"material": "Rh(111) on MoN(10−10) (δ-MoN structure)", "family": "metal films on conducting carbides and nitrides", "design": {"metal": "Rh(111)", "substrate": "MoN(10-10)"}, "interface": "Rh(111) on MoN(10−10) (δ-MoN structure)", "metal_structure": "fcc", "model": "A clean film on a clean face, at 0 K. It is strained to a common cell with at least six of its atoms to a layer, and never to a smaller one or a multiple of that, even where the two lattices match, so it usually meets the face at many different sites. The work of adhesion is the work to part them, or twice the metal's surface energy if that is less. The contact angle follows from it by the Young–Dupré equation.", "method": "r²SCAN+rVV10 with PAW at 450 eV, in the DFT code. The learned potential PET-MAD searched for the face's reconstruction and the film's placing, and DFT relaxed the lowest that it found, with the ceramic's lower half held and the film's outer layers rigid. There is no dipole correction. Each material's crystal and surface energy, and an insulator's band edges, were calculated once beforehand, and aren't among this design's timed runs.", "check_against_measurements": {"summary": "The work of adhesion was compared with published wetting, mostly read at second hand (Samsonov 1980, Xiao 1996, Nicholas 1998, Frage 2002, and others). Nearly all is of liquid drops, whose works were divided by 0.78, the median ratio of the liquids' measured tensions to the calculated surface energies. Only six pairs on these crystals were scored, too few for a verdict. Changes between Ag, Cu, Co and Ni on TiN were 0.89 J/m² off, against 1.68 for predicting none. The one change of substrate was 2.7 J/m² off, against a single doubtful angle for Co on ZrN, so the least change is supported only for a change of metal. On TiN and TiC, Ag, Cu, Co and Sn came out 0.5 to 1.2 J/m² too high. Pairs that reacted in the laboratory or were disputed were left out, though some are allowed here, such as Co on TiC. The angle was not scored, and the height is unchecked. Those six are all on the rock salt structure. Two that were found later, Cu on Mo₂C and Ag on Ti₂SnC, were missed by 0.1 and 0.2 J/m². The second was calculated to wet fully, so its value is just twice silver's surface energy. The other structures are unchecked, as are films of Sb, Bi and compounds.", "properties": {"work of adhesion": {"bar": "missed, with an error in a change of 1.30 J/m² where at most 0.45 was allowed, on 4 independent changes where 8 were needed", "least_change_taken_as_resolved": "1.5 J/m²"}}}, "work_of_adhesion_J_per_m2": 3.41, "work_to_part_J_per_m2": 3.41, "work_to_part_before_sides_relax_J_per_m2": 3.75, "work_to_part_by_PET_MAD_J_per_m2": 2.47, "given_back_as_sides_relax_J_per_m2": {"film": 0.16, "ceramic": 0.18}, "contact_angle_degrees": 74, "metal_surface_energy_J_per_m2": 2.67, "ceramic_surface_energy_mean_of_both_faces_J_per_m2": 2.47, "first_layer_above_highest_ceramic_atom_angstrom": 1.66, "first_layer_to_nearest_ceramic_atom": {"Rh–N": {"least_angstrom": 1.98, "mean_angstrom": 2.26, "film_atoms": 15, "film_atoms_near_the_least": 12, "near_means_within_angstrom": 0.35}, "Rh–Mo": {"least_angstrom": 2.6, "mean_angstrom": 2.78, "film_atoms": 15, "film_atoms_near_the_least": 15, "near_means_within_angstrom": 0.35}}, "in_the_top_angstrom_of_a_cell_of_the_bare_face": "3 N and 4 Mo", "area_angstrom2": 96.7, "film_principal_strains": [0.0399, -0.0027], "angle_as_laid_between_film_shortest_in_plane_bond_and_face_shortest_repeat_degrees": 16.2, "k_mesh": [3, 2, 1], "crystals": ["MoN is indexed in P63mc, with a = 5.723 Å, c = 5.630 Å, as DFT relaxed it. It started from the Crystallography Open Database's entry 1532798, which PET-MAD relaxed first."], "structure_relaxed_by_PET_MAD": {"cell_angstrom": [[-5.723, 5.63, 0.0], [-5.723, -11.26, 0.0], [0.0, 0.0, 28.114]], "elements": ["N", "N", "N", "N", "N", "N", "Mo", "Mo", "Mo", "Mo", "Mo", "Mo", "Mo", "Mo", "Mo", "Mo", "Mo", "Mo", "N", "N", "N", "N", "N", "N", "N", "N", "N", "N", "N", "N", "Mo", "Mo", "Mo", "Mo", "Mo", "Mo", "Mo", "Mo", "Mo", "Mo", "Mo", "Mo", "N", "N", "N", "N", "N", "N", "N", "N", "N", "N", "N", "N", "Mo", "Mo", "Mo", "Mo", "Mo", "Mo", "Mo", "Mo", "Mo", "Mo", "Mo", "Mo", "N", "N", "N", "N", "N", "N", "N", "N", "N", "N", "N", "N", "Mo", "Mo", "Mo", "Mo", "Mo", "Mo", "Mo", "Mo", "Mo", "Mo", "Mo", "Mo", "N", "N", "N", "N", "N", "N", "Rh", "Rh", "Rh", "Rh", "Rh", "Rh", "Rh", "Rh", "Rh", "Rh", "Rh", "Rh", "Rh", "Rh", "Rh", "Rh", "Rh", "Rh", "Rh", "Rh", "Rh", "Rh", "Rh", "Rh", "Rh", "Rh", "Rh", "Rh", "Rh", "Rh", "Rh", "Rh", "Rh", "Rh", "Rh", "Rh", "Rh", "Rh", "Rh", "Rh", "Rh", "Rh", "Rh", "Rh", "Rh", "Rh", "Rh", "Rh", "Rh", "Rh", "Rh", "Rh", "Rh", "Rh", "Rh", "Rh", "Rh", "Rh", "Rh", "Rh"], "positions_angstrom": [[-4.288, -7.074, 5.59], [-4.288, 4.186, 5.59], [-4.288, -1.444, 5.59], [-7.148, -1.434, 5.5], [-7.148, -7.064, 5.5], [-1.424, -1.434, 5.5], [-8.536, -2.805, 6.243], [-8.536, -8.435, 6.243], [-2.812, -2.805, 6.243], [-5.752, -0.058, 6.238], [-5.752, -5.687, 6.238], [-5.752, 5.572, 6.238], [-5.762, -2.807, 6.262], [-5.762, -8.437, 6.262], [-5.762, 2.823, 6.262], [-8.539, -5.682, 6.24], [-2.816, -0.052, 6.24], [-8.539, -0.052, 6.24], [-7.145, -4.247, 5.604], [-1.422, 1.383, 5.604], [-7.145, 1.383, 5.604], [-10.011, -4.239, 6.772], [-4.288, 1.391, 6.772], [-4.288, -4.239, 6.772], [-5.728, -1.382, 7.83], [-5.728, -7.012, 7.83], [-5.728, 4.248, 7.83], [-8.572, -1.468, 7.829], [-8.572, -7.098, 7.829], [-2.849, -1.468, 7.829], [-9.959, -5.621, 8.526], [-4.236, 0.009, 8.526], [-4.236, -5.621, 8.526], [-7.216, -5.609, 8.553], [-1.493, 0.021, 8.553], [-7.216, 0.021, 8.553], [-4.334, -8.477, 8.55], [-4.334, 2.782, 8.55], [-4.334, -2.847, 8.55], [-7.099, -2.838, 8.59], [-7.099, -8.467, 8.59], [-7.099, 2.792, 8.59], [-5.723, -4.354, 9.42], [-5.723, -9.984, 9.42], [-5.723, 1.276, 9.42], [-8.585, -4.176, 9.421], [-2.862, 1.454, 9.421], [-2.862, -4.176, 9.421], [-7.152, -1.436, 10.278], [-7.157, -7.083, 10.285], [-1.421, -1.462, 10.278], [-4.29, -6.992, 10.257], [-10.019, -7.009, 10.258], [-4.303, -1.354, 10.255], [-5.644, -2.83, 11.06], [-5.635, -8.448, 11.094], [-5.64, 2.795, 11.105], [-8.51, 0.006, 11.178], [-8.531, -5.647, 11.18], [-2.772, -0.008, 11.137], [-8.646, -2.798, 11.174], [-8.666, -8.442, 11.186], [-2.954, -2.796, 11.15], [-5.795, 5.58, 11.115], [-5.799, -0.046, 11.162], [-5.806, -5.688, 11.151], [-10.019, -4.267, 11.911], [-4.306, 1.333, 11.934], [-4.314, -4.256, 11.878], [-7.148, -4.19, 11.918], [-7.131, -9.814, 11.879], [-7.139, 1.478, 11.932], [-8.561, -1.385, 12.769], [-8.613, -7.046, 12.778], [-2.87, -1.395, 12.722], [-5.744, -1.436, 14.137], [-5.666, -7.023, 14.209], [-5.731, 4.267, 14.124], [-7.158, -5.65, 13.572], [-1.42, 0.027, 13.493], [-7.132, 0.032, 13.545], [-10.041, -5.617, 13.513], [-4.298, -0.024, 13.587], [-4.312, -5.623, 13.481], [-7.139, -2.821, 13.494], [-7.112, -8.412, 13.491], [-7.16, 2.857, 13.56], [-4.284, -8.431, 13.514], [-4.331, 2.802, 13.531], [-4.319, -2.812, 13.499], [-8.592, -4.198, 14.268], [-2.819, 1.432, 14.145], [-2.91, -4.204, 14.152], [-5.763, -4.263, 14.2], [-5.696, -9.801, 14.188], [-5.726, 1.42, 14.376], [-8.309, -3.002, 16.012], [-10.266, -1.15, 15.989], [-11.074, -3.8, 16.125], [-11.704, -6.423, 16.075], [-12.469, -8.984, 16.178], [-7.607, -0.416, 16.157], [-11.974, 0.911, 16.109], [-12.896, -1.768, 16.063], [-13.726, -4.419, 16.081], [-14.384, -7.066, 15.874], [-9.306, 1.552, 16.064], [-9.014, -5.578, 16.07], [-9.763, -8.137, 16.194], [-16.309, -5.147, 16.18], [-11.322, 3.556, 16.083], [-7.183, -1.887, 18.269], [-9.111, 0.003, 18.267], [-9.843, -2.618, 18.266], [-10.594, -5.234, 18.279], [-11.36, -7.851, 18.318], [-12.159, -10.521, 18.329], [-10.909, 1.963, 18.275], [-11.714, -0.689, 18.281], [-12.5, -3.343, 18.285], [-13.257, -5.968, 18.244], [-14.005, -8.579, 18.262], [-7.878, -4.457, 18.283], [-14.359, -1.421, 18.279], [-15.152, -4.086, 18.323], [-15.9, -6.698, 18.265], [-6.015, -0.739, 20.427], [-7.923, 1.138, 20.427], [-8.686, -1.489, 20.427], [-9.449, -4.117, 20.427], [-10.212, -6.744, 20.427], [-10.976, -9.371, 20.427], [-9.831, 3.014, 20.427], [-10.594, 0.387, 20.427], [-11.357, -2.24, 20.427], [-12.12, -4.867, 20.427], [-12.883, -7.494, 20.427], [-12.502, 2.264, 20.427], [-13.265, -0.363, 20.427], [-14.028, -2.991, 20.427], [-14.791, -5.618, 20.427], [-8.305, -2.991, 22.614], [-10.212, -1.114, 22.614], [-10.976, -3.741, 22.614], [-11.739, -6.368, 22.614], [-12.502, -8.996, 22.614], [-7.541, -0.363, 22.614], [-12.12, 0.763, 22.614], [-12.883, -1.865, 22.614], [-13.646, -4.492, 22.614], [-14.41, -7.119, 22.614], [-9.449, 1.513, 22.614], [-9.068, -5.618, 22.614], [-9.831, -8.245, 22.614], [-16.317, -5.243, 22.614], [-11.357, 3.39, 22.614]]}, "structure_relaxed_by_DFT": {"cell_angstrom": [[-5.723, 5.63, 0.0], [-5.723, -11.26, 0.0], [0.0, 0.0, 28.114]], "elements": ["N", "N", "N", "N", "N", "N", "Mo", "Mo", "Mo", "Mo", "Mo", "Mo", "Mo", "Mo", "Mo", "Mo", "Mo", "Mo", "N", "N", "N", "N", "N", "N", "N", "N", "N", "N", "N", "N", "Mo", "Mo", "Mo", "Mo", "Mo", "Mo", "Mo", "Mo", "Mo", "Mo", "Mo", "Mo", "N", "N", "N", "N", "N", "N", "N", "N", "N", "N", "N", "N", "Mo", "Mo", "Mo", "Mo", "Mo", "Mo", "Mo", "Mo", "Mo", "Mo", "Mo", "Mo", "N", "N", "N", "N", "N", "N", "N", "N", "N", "N", "N", "N", "Mo", "Mo", "Mo", "Mo", "Mo", "Mo", "Mo", "Mo", "Mo", "Mo", "Mo", "Mo", "N", "N", "N", "N", "N", "N", "Rh", "Rh", "Rh", "Rh", "Rh", "Rh", "Rh", "Rh", "Rh", "Rh", "Rh", "Rh", "Rh", "Rh", "Rh", "Rh", "Rh", "Rh", "Rh", "Rh", "Rh", "Rh", "Rh", "Rh", "Rh", "Rh", "Rh", "Rh", "Rh", "Rh", "Rh", "Rh", "Rh", "Rh", "Rh", "Rh", "Rh", "Rh", "Rh", "Rh", "Rh", "Rh", "Rh", "Rh", "Rh", "Rh", "Rh", "Rh", "Rh", "Rh", "Rh", "Rh", "Rh", "Rh", "Rh", "Rh", "Rh", "Rh", "Rh", "Rh"], "positions_angstrom": [[-4.288, -7.074, 5.59], [-4.288, 4.186, 5.59], [-4.288, -1.444, 5.59], [-7.148, -1.434, 5.5], [-7.148, -7.064, 5.5], [-1.424, -1.434, 5.5], [-8.536, -2.805, 6.243], [-8.536, -8.435, 6.243], [-2.812, -2.805, 6.243], [-5.752, -0.058, 6.238], [-5.752, -5.687, 6.238], [-5.752, 5.572, 6.238], [-5.762, -2.807, 6.262], [-5.762, -8.437, 6.262], [-5.762, 2.823, 6.262], [-8.539, -5.682, 6.24], [-2.816, -0.052, 6.24], [-8.539, -0.052, 6.24], [-7.145, -4.247, 5.604], [-1.422, 1.383, 5.604], [-7.145, 1.383, 5.604], [-10.011, -4.239, 6.772], [-4.288, 1.391, 6.772], [-4.288, -4.239, 6.772], [-5.728, -1.382, 7.83], [-5.728, -7.012, 7.83], [-5.728, 4.248, 7.83], [-8.572, -1.468, 7.829], [-8.572, -7.098, 7.829], [-2.849, -1.468, 7.829], [-9.959, -5.621, 8.526], [-4.236, 0.009, 8.526], [-4.236, -5.621, 8.526], [-7.216, -5.609, 8.553], [-1.493, 0.021, 8.553], [-7.216, 0.021, 8.553], [-4.334, -8.477, 8.55], [-4.334, 2.782, 8.55], [-4.334, -2.847, 8.55], [-7.099, -2.838, 8.59], [-7.099, -8.467, 8.59], [-7.099, 2.792, 8.59], [-5.723, -4.354, 9.42], [-5.723, -9.984, 9.42], [-5.723, 1.276, 9.42], [-8.585, -4.176, 9.421], [-2.862, 1.454, 9.421], [-2.862, -4.176, 9.421], [-7.164, -1.41, 10.273], [-7.165, -7.058, 10.266], [-1.422, -1.444, 10.262], [-4.295, -7.014, 10.231], [-10.019, -7.036, 10.235], [-4.302, -1.379, 10.225], [-5.67, -2.832, 11.022], [-5.658, -8.459, 11.054], [-5.687, 2.782, 11.069], [-8.547, -0.002, 11.144], [-8.567, -5.65, 11.136], [-2.81, -0.014, 11.086], [-8.622, -2.807, 11.123], [-8.635, -8.459, 11.132], [-2.92, -2.82, 11.097], [-5.783, 5.577, 11.086], [-5.77, -0.047, 11.136], [-5.803, -5.683, 11.118], [-10.031, -4.243, 11.866], [-4.301, 1.349, 11.903], [-4.325, -4.234, 11.844], [-7.156, -4.21, 11.866], [-7.137, -9.848, 11.834], [-7.154, 1.451, 11.899], [-8.587, -1.377, 12.778], [-8.618, -7.052, 12.767], [-2.882, -1.397, 12.672], [-5.758, -1.444, 14.091], [-5.738, -7.043, 14.184], [-5.724, 4.264, 14.072], [-7.161, -5.635, 13.528], [-1.418, 0.008, 13.456], [-7.144, 0.023, 13.482], [-10.042, -5.61, 13.422], [-4.302, -0.028, 13.549], [-4.349, -5.633, 13.403], [-7.159, -2.822, 13.401], [-7.126, -8.434, 13.381], [-7.17, 2.852, 13.523], [-4.306, -8.426, 13.5], [-4.312, 2.811, 13.476], [-4.335, -2.806, 13.459], [-8.595, -4.184, 14.194], [-2.815, 1.419, 14.093], [-2.933, -4.212, 14.097], [-5.774, -4.256, 14.165], [-5.706, -9.806, 14.15], [-5.736, 1.419, 14.318], [-8.275, -2.983, 15.916], [-10.172, -1.092, 15.9], [-11.018, -3.779, 16.048], [-11.665, -6.397, 15.976], [-12.432, -8.966, 16.072], [-7.552, -0.38, 16.038], [-11.964, 0.904, 16.042], [-12.815, -1.765, 15.892], [-13.681, -4.412, 15.989], [-14.34, -7.047, 15.728], [-9.284, 1.569, 15.986], [-8.986, -5.559, 15.952], [-9.73, -8.15, 16.045], [-16.272, -5.157, 16.078], [-11.288, 3.539, 15.989], [-7.135, -1.876, 18.169], [-9.062, 0.018, 18.17], [-9.795, -2.607, 18.169], [-10.543, -5.241, 18.177], [-11.314, -7.849, 18.21], [-12.108, -10.502, 18.212], [-10.888, 1.954, 18.179], [-11.678, -0.694, 18.176], [-12.475, -3.337, 18.178], [-13.216, -5.97, 18.131], [-13.973, -8.588, 18.17], [-7.854, -4.458, 18.185], [-14.32, -1.434, 18.156], [-15.119, -4.088, 18.219], [-15.873, -6.703, 18.167], [-5.981, -0.737, 20.312], [-7.889, 1.14, 20.312], [-8.652, -1.487, 20.312], [-9.415, -4.114, 20.312], [-10.178, -6.742, 20.312], [-10.941, -9.369, 20.312], [-9.797, 3.017, 20.312], [-10.56, 0.389, 20.312], [-11.323, -2.238, 20.312], [-12.086, -4.865, 20.312], [-12.849, -7.492, 20.312], [-12.468, 2.266, 20.312], [-13.231, -0.361, 20.312], [-13.994, -2.988, 20.312], [-14.757, -5.616, 20.312], [-8.27, -2.988, 22.499], [-10.178, -1.112, 22.499], [-10.941, -3.739, 22.499], [-11.704, -6.366, 22.499], [-12.468, -8.994, 22.499], [-7.507, -0.361, 22.499], [-12.086, 0.765, 22.499], [-12.849, -1.862, 22.499], [-13.612, -4.49, 22.499], [-14.376, -7.117, 22.499], [-9.415, 1.515, 22.499], [-9.034, -5.616, 22.499], [-9.797, -8.243, 22.499], [-16.283, -5.24, 22.499], [-11.323, 3.392, 22.499]]}, "run_times": ["search of a film's placings with PET-MAD (156 atoms): 112 s on 16 vCPUs (AMD EPYC).", "r²SCAN+rVV10 relaxation of a slab, 5 runs (60 to 156 atoms): 40 to 800 s each on 16 vCPUs (AMD EPYC)."]}